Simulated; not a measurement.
{"formula": "SrRhGe3", "space_group": "I4mm", "property": "core-level shift in X-ray photoemission", "of": {"line": "Sr 3d", "reference": "strontium, in space group 225"}, "method": {"name": "r²SCAN without spin–orbit coupling, with a core electron lifted to the Fermi level on one atom in a supercell of 40 atoms, and the valence electrons relaxed (ΔSCF). Our own script subtracts the reference crystal's result", "program": "VASP 6.6.1", "known_error": "In our tests on 43 lines of metals it missed the measured shifts by 0.3 eV on average, and Pd's and Pt's in intermetallics were about 0.6 too high."}, "notes": ["A positive shift is a higher binding energy than the reference's. The initial-state part is from the level's depth in the ground state, and the screening part is positive where the hole is screened less well than in the reference. Satellites, vibrations and surfaces are left out.", "The level's depth is from the crystal's own cell, and the screening part from two runs of the supercell with the same settings, with the hole and without. There the hole's atom is a species of its own, and the others may have softer PAW files.", "The reference was calculated at its measured structure."], "values": {"binding_energy_from_the_fermi_level_eV": 132.82, "binding_energy_shift_eV": -1.38, "initial_state_part_eV": -1.72, "screening_part_eV": 0.34, "counted_from": "the Fermi level", "reference_counted_from": "the Fermi level"}, "structure": {"cell": {"a": 4.454, "c": 10.135}, "sites": [["Sr", "2a", 0, 0, 0], ["Rh", "2a", 0, 0, 0.351], ["Ge", "2a", 0, 0, 0.5904], ["Ge", "4b", 0, 0.5, 0.2468]], "relaxed_in": "r²SCAN", "starting_structure": "a calculated one from the Open Quantum Materials Database"}, "ground_state": {"method": "r²SCAN", "program": "our DFT code", "energy_above_hull_meV_per_atom": 0, "magnetic_order": "none"}, "run_times": {"this_property": ["VASP, r²SCAN ground state with its core levels, 2 runs: 19 s (1 atom, 16×16×16 k-mesh) and 56 s (5 atoms, 864 k-points) on 16 vCPUs (AMD EPYC).", "VASP, r²SCAN ΔSCF core-level binding energy from a ground state and a core-hole run, 2 runs: 6.6 min (40 atoms, 32 k-points) and 13 min (27 atoms, 16 k-points) on 16 vCPUs.", "Together these used 5.5 vCPU-hours.", "Its runs, timed or not, include those on its reference."]}}